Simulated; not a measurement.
{"material": "amorphous SiO₂/largely crystalline HfO₂ with an oxide layer of 50% Cs and 50% Gd", "family": "dipole layers between amorphous silica and largely crystalline hafnia", "design": {"dopant": "Gd", "codopant": "Cs", "share": 50}, "added_cations_1e14_per_cm2": {"Cs": 3.63, "Gd": 3.63}, "method": "Learned potentials made this structure. NEP89 quenched the two films, and PET-MAD relaxed them, and then, with every mass set to 25 u, melted the middle of the stack at 5000 K, held it at 3200 K for 4.5 ps, cooled it to 1400 K in 9 ps and then to 100 K, and relaxed it. r²SCAN in VASP at 420 eV (PAW, Γ point, dipole correction) then relaxed it for up to 12 steps, towards 0.12 eV/Å. Atoms tagged 0 stayed where the potentials put them, and those tagged 2 moved as one body. A threshold shift is the vacuum step of a blank, which is the same stack with a layer of HfO₂, less this stack's. The learned potential is poor for open 4f shells, so it melted Y in place of Gd, and only the DFT relaxation tells the two apart. There Gd is trivalent, with its 4f electrons held in the core, so their levels are left out of the gap. Our DFT code has no PAW file of Eu, Gd or Yb with 4f in the core, so VASP calculated these cells. The undoped ones are our DFT code's.", "check_against_measurements": {"summary": "This method missed its check against measured shifts twice. At first, against the stack with no layer, only three of La, Al, Y, Mg and Sc had the right sign, where four were asked. The blank was brought in after that, and Ti, Ta, Sr and three lanthanides were tried, the last with Y standing in for them in the melt. Differences between layers were then 0.32 V off (root mean square), where 0.25 was allowed and predicting no change gives 0.44. Against the blank, ten of the 11 shifts were too negative, and two of the three measured as positive weren't reproduced. The most negative shift was about twice the largest reported for it, and for the four new elements with negative measured shifts, differences were no better than predicting none. So the check supports a large change's direction, and not its size. Most measured doses are unknown, and two values are inferred from abstracts. The other elements, and the gap, thickness and energy, are unchecked.", "properties": {"threshold shift": {"bar": "missed, with differences between layers 0.32 V off, where 0.25 was allowed and predicting no change gives 0.44, and two of three measured positive shifts not reproduced", "least_change_taken_as_resolved": "0.75 V"}}}, "limits": "There is no silicon channel, gate metal or fixed charge, and the layer was put at the interface by hand. The potentials have no explicit long-range electrostatics. PET-MAD's energies favour large dipoles more than r²SCAN's do, so it probably exaggerates differences between layers. The slab's free faces can set its gap. The melt's height is fixed by an assumed volume for each oxide, which the added thickness mostly repeats.", "zero_of_the_shifts": "The blank only adds HfO₂ to HfO₂, which should shift nothing, yet its vacuum step lies 0.26 ± 0.05 V from that of the stack with no layer, for an unknown cause. So the zero of these shifts is unsure by about that much, and those from the blank were mostly more negative than the measured ones.", "cells": 126, "threshold_shift_V": {"mean": -1.103, "standard_error": 0.09}, "added_thickness_angstrom": {"mean": 3.329, "standard_error": 0.029}, "slab_gap_r2SCAN_plus_HSE06_opening_eV": {"mean": 4.469, "standard_error": 0.054}, "energy_per_cation_from_crystalline_oxide_eV": {"mean": -0.999, "standard_error": 0.032}, "single_cells_shifts_V": [-1.22, -1.46, -3.49, -2.94, -2.39, 0.05, -4.11, -0.29, -0.44, -1.22, -2.32, -0.54, -1.92, -2.08, -0.17, -1.45, -1.91, -0.86, 0.46, -0.79, -0.28, -2.21, -1.26, -0.97, 0.38, -2.17, 0.18, -1.95, -0.97, -2.72, -0.3, -2.48, -0.46, -1.3, -1.1, -0.69, -1.42, -0.0, -1.3, 0.36, -0.02, -1.3, 0.34, -2.2, 0.15, -0.41, -1.1, -0.17, -0.89, -0.91, -1.86, -2.31, -1.12, -0.25, -0.33, -1.8, -1.65, -2.49, -0.6, -1.63, -2.13, -1.41, -0.53, -0.94, -1.12, -1.43, -0.71, -0.85, 0.54, -0.76, -1.36, 0.2, -0.87, -1.38, -0.83, -0.53, -3.86, -2.87, 0.69, 0.57, -2.09, -1.55, -0.48, -0.91, -0.77, -1.18, -1.16, 0.16, -0.86, -0.59, -1.99, 0.67, -2.84, -0.93, -0.99, -1.64, -2.53, 0.57, -3.34, -1.59, -1.02, 0.2, -0.48, -0.51, -2.71, -1.17, -2.47, -1.3, -1.83, -0.39, -1.5, -0.26, -1.95, 0.12, -0.2, -1.31, -1.07, -1.53, -0.47, -1.89, 0.73, -0.51, -0.23, -2.49, -0.12, -0.72], "report": "Means over 126 cells, each ± its standard error. Learned potentials melted, quenched and relaxed them, and r²SCAN relaxed their middles further.\nLeft out: 2 because an atom of the melt reached an outer face.\nThreshold shift from the blank: −1.10 ± 0.09 V. Single cells scatter by 1.01 V, with quartiles of −1.77, −1.00 and −0.42 V.\nThat is a dipole of −0.40 ± 0.03 D for each added cation, counted positive where the hafnia's side is positive.\nFrom the stack with no layer, the shift would be −0.84 ± 0.10 V. The check against measurements didn't settle which zero is better.\nFormal ionic charges on the same atoms, with no electronic screening, would give −0.65 ± 0.33 V from the blank.\nNo measured shift was compared for Cs.\nMeasured with Gd alone, in other stacks: about −0.35 V from a cap of unknown dose, though +0.11 V without the gate's silicon overlayer (Caraveo-Frescas et al., Applied Physics Letters, 2012).\nCs: effective coordination number 6.2, with Cs–O bonds of 3.14 Å. Of its oxygens, 61% also bind Si and 42% Hf. Its depths have a standard deviation of 1.9 Å.\nGd: effective coordination number 5.1, with Gd–O bonds of 2.27 Å. Of its oxygens, 34% also bind Si and 68% Hf. Its depths have a standard deviation of 2.1 Å.\nAgainst the stack with no layer, Si–O–Si bridges change by +0.4 ± 0.2 a cell, and oxygens on just one Si by −0.7 ± 0.3. Against the blank, whose HfO₂ itself opens about two bridges, they change by +2.4 ± 0.2 and −4.7 ± 0.3.\nThickness added to the stack with no layer: +3.33 ± 0.03 Å. The melt was held 3.33 Å taller, by an assumed 46.0 Å³ for each added cation with its oxygen, so this thickness mostly repeats an input.\nGap of the whole slab: 4.47 ± 0.05 eV, against 5.09 in the blank. It is r²SCAN's mean of 3.53 eV, plus the 0.93 eV that HSE06 adds in 4 of the cells.\nIn r²SCAN the highest filled state lies 92% on O, with 18% in the two unmelted outer layers. In r²SCAN the lowest empty state lies 39% on Hf, 35% on O, 17% on Si, 7% on Gd, with 58% in the two unmelted outer layers. A state's shares are of its weight inside VASP's PAW spheres, and another division would give other shares.\nEnergy to take in a cation from Cs₂O (space group 166, relaxed in r²SCAN in VASP) and Gd₂O₃ (space group 206, relaxed in r²SCAN in VASP): −1.00 ± 0.03 eV. It includes what the fast quench leaves in the glass.\nThe learned potential is poor for open 4f shells, so it melted Y in place of Gd, and only the DFT relaxation tells the two apart. The undoped ones are our DFT code's.\nr²SCAN's root mean square force on the melted atoms was 0.35 eV/Å before it relaxed them. The largest force left in a cell has a median of 0.23 eV/Å, and is at most 9.59.", "run_times": ["melt and quench of 2 cells with the learned potential PET-MAD, 64 runs (160 atoms): 2,176 to 5,678 s each on 4 vCPUs (AMD EPYC, Intel Xeon).", "r²SCAN relaxation in VASP, 126 runs (160 atoms): 1,190 to 7,216 s each on 16 vCPUs (AMD EPYC, Intel Xeon).", "HSE06 single point in VASP, 4 runs (160 atoms): 1,273 to 1,780 s each on 16 vCPUs (AMD EPYC, Intel Xeon)."]}